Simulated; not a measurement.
{"title": "A matched pair for the selective deposition of Ru: Ru(C₆H₆)(chd), with AcOH as the inhibitor, on TiN(100) and on Si₃N₄", "precursor": "Ru(C₆H₆)(chd) [(benzene)(1,3-cyclohexadiene)ruthenium]", "inhibitor": "AcOH [acetic acid]", "co-reactant": "H₂ [hydrogen]", "series": ["Selective deposition: each precursor, after AcOH [acetic acid], on two surfaces. The first is bare TiN(100), and the second is amorphous Si₃N₄ with 4.3 NH₂ and 4.3 NH per nm²", "Selective deposition: Ru(C₆H₆)(chd) [(benzene)(1,3-cyclohexadiene)ruthenium], after each inhibitor, on two surfaces. The first is bare TiN(100), and the second is amorphous Si₃N₄ with 4.3 NH₂ and 4.3 NH per nm²"], "method": "Plane-wave PAW DFT, on periodic slabs. Learned potentials quenched any glass and proposed the poses and paths, and r²SCAN+rVV10 refined the lowest, so it gives the structures, bond lengths and charges. The other functionals' energies are single points on those structures, with hybrids only where the slab has a gap. A lower pose or path may exist, and only a few sorts of first reaction were searched. On a layer those were up to three sorts at what is left of the surface, and one attack on the inhibitor.", "known_errors": "Such calculations failed our test of whether they predict a measured selectivity. A kinetic rule, which we fixed beforehand, turned their energies into a call of growth on one surface, on the other, or with no selectivity. It was right for 22 of 50 published cases (44%), where always saying “no selectivity” is right for 25. Of the 25 selective cases it got 6 and had 3 backwards, and it called 9 of the other 25 selective. Where all the functionals agreed it was right for 19 of 38. On 24 further cases it got 11, as does that same guess. This tests the slabs, the energies and that rule together, and says nothing of any one energy's accuracy. The simpler comparisons of rates that are given here weren't tested themselves, and neither they nor the methods' agreement should be read as a forecast of whether or where a film grows. Each surface is one small, ideal patch, which is taken to stay as it is. A rate is that of the most reactive site that was found, however scarce, so a face with few such sites can seem as reactive as one with many. Steps, grain boundaries, dirt, later reactions, the precursor's decomposition in the gas and the growth of nuclei are left out, so a ratio of first steps' rates isn't a film's selectivity. This method's transition states missed our check against measurements: r²SCAN+rVV10 put 18 of 19, mostly of small molecules on silicon and metals, lower against the gas than experiments do, and was off by 0.38 eV on average (76% of their mean size, or 3.7 decades in a rate at 250 °C), and rev-vdW-DF2 by 0.30 eV (59%). A second check judged r²SCAN+rVV10's mean errors by pass marks that we fixed beforehand. Its measurements are mostly of small molecules, and its desorptions mostly of weakly bound ones, near 200 K. The 55 free-energy barriers to desorption from metals were 22% off, mostly too high, which passes, but is no better than guessing one value for all (rev-vdW-DF2 was 30% off, mostly too low, and misses). Without Au and Ag r²SCAN+rVV10's error is 32%, which would miss. The 31 on bare oxides and graphite were 18% off, which passes (rev-vdW-DF2 was 29% off, and misses). The 20 prefactors of desorption were 1.5 decades off, mostly too high, which only just passes, but is no better than guessing one value for all. The 16 free-energy barriers to a first reaction on metals were 26% off, mostly too low, which misses (rev-vdW-DF2 was 26% off, mostly too low, and misses). The 14 free-energy barriers to a layer's decomposition on metals were 51% off, mostly too high, which misses, and is no better than guessing one value for all (rev-vdW-DF2 was 50% off, and misses). The worst was four times too high, in a perfect layer that left its fragments no free site, and 3 more layers gave no value. The 10 chances that a precursor reacts at a collision were 4.2 decades off, too high in 8, which misses, and is no better than guessing one value for all (rev-vdW-DF2 was 4.0 decades off, too high in 8, and misses). About half of those references are our estimates from the dose that saturates a face, whereas the calculation is for its best site. The 12 chances that H₂ or CH₄ reacts at a collision with a metal were 1.6 decades off, too high in 12, which passes (rev-vdW-DF2 was 1.0 decades off, too high in 10, and passes). The 43 full layers' densities were 27% off, which misses. On metals the outcome was right for 42 of 43 molecules that react on heating, and 18 of 27 that leave whole, which misses. Another 5 of its slowest cases hadn't ended. No rate was checked for a precursor of Mo, Ru or Hf, on a native oxide, or for any precursor on a layer. The Si₃N₄ slab isn't in its lowest form. The values here count from the slab as it was prepared, unless they say otherwise.", "definitions": "Energies are electronic ones, in eV, with no zero-point term. A binding energy, a top and a reaction energy count from the surface and the molecule apart, and are negative where they lie lower. A reaction's top is its highest saddle, or what stands in for one, and its products may lie higher still. Its barrier is that top above the whole molecule's bound state, as it's given. No barrier was searched between that state and the gas or a path's start, so the desorption barrier is taken as the binding's size. A reaction's values are those of the site where its path was followed, and its product may lie lower at another. A table of the fastest reaction's rates takes each method's own fastest at each temperature. Where an earlier saddle is given, though, it does lie between the gas and the bound state, and the top is the highest after it. But on a layer each reaction's way in from the gas was followed too, and gives the top where it's the harder step. A layer's loss counts from the intact layer, with any co-reactant apart. It's that of one of the better-held molecules, so a weaker one may go sooner, and the last ones later. A method that has no value for it is given r²SCAN+rVV10's in the fates. Those and the uptakes are a freshly dosed layer's, before any co-reactant. A star marks what is bound to the surface, and ·H a molecule or ligand that has taken up a hydrogen.", "rates": {"about": "Rates are by transition-state theory, from each named method's energies on r²SCAN+rVV10's structures, with a value for each temperature. The spread is the range of the methods' logarithms. rev-vdW-DF2 and optB88-vdW are close kin, so their agreement shows little. Gases are ideal, with their translation, rigid rotation, symmetry number and spin. Calculated vibrations are r²SCAN+rVV10's harmonic ones, of the whole molecule and of the surface's light atoms that it engages. A small imaginary one counts as real, and any under 50 cm⁻¹ is raised to that. Estimated vibrations come from a rule of ours, which turns a gas's rigid motions into soft vibrations and is fitted to calculated ones, so their prefactors are only typical ones. On 919 calculated states, most of them outside that fit, it misses the free energy's thermal part by 12% on average (about 13-fold in a rate at 280 °C), and by far more with bulky ligands, so it's shifted to match a like calculated state where there is one. For a bulky precursor that is bonded or reacting on an insulator's layer, that shift instead comes from fits of ours to how tightly its structure is held, made on about 4,000 calculated states. With each face left out in turn, they miss those states' thermal part by 5% on average (about threefold in a rate at 250 °C). They're less sure in the most crowded states, and at a top that is no saddle. On a conductor's layer the same fits are used, and are less sure, since they were made on insulators. They're corrected there by half of their mean miss on the clean face, for that precursor or else for others. Every site is taken to cover 0.2 nm², to match the calculated one, to ignore its neighbours and to trap each molecule that strikes it while it's empty. Desorption follows from that by detailed balance. Where an earlier saddle lies between the gas and the bound molecule, desorption has to cross that too. “At once” marks a constant over kT/h, about 10¹³ s⁻¹, where this theory fails and no spread is given. A reaction's rate is how fast an unreacted site is converted for good, if that were its only reaction. A product can fall back until its by-product leaves, or until a further step uses it up, which is assumed to take a second. Only the time that a site spends unreacted is counted, so a rate can exceed that step's. A layer's group that leaves as a molecule counts as lost only once it's in the gas. An H atom that splits off an arriving molecule on a metal is assumed not to return. The rate includes the wait for a molecule, so it can't exceed the collisions, and methods that all reach that limit may still differ on the barrier. Tunnelling, other conformers and a weakly bound molecule's free gliding are left out, so the spread isn't the whole error. These are single steps on an ideal face, and not rates of growth.", "celsius": [150, 250, 350], "pressures_Pa": {"precursor": 10, "inhibitor": 100, "co-reactant": 100}}, "surfaces": {"TiN(100)": {"is": "bare TiN(100)", "work_function_eV": {"r²SCAN+rVV10": 2.79}}, "Si₃N₄": {"is": "amorphous Si₃N₄ with 4.3 NH₂ and 4.3 NH per nm²", "note": "This is one patch of 1.2 nm² of one glass, whose sites differ from each other and from other patches'. Its top has tetrahedra that share an edge, which may be unusually reactive.", "slab's_band_edges_from_the_vacuum_eV": {"r²SCAN+rVV10": {"highest_filled": -4.53, "lowest_empty": -0.76}, "HSE06-D3(BJ)": {"highest_filled": -5.15, "lowest_empty": -0.75}}}}, "precursor_on_the_clean_surfaces": {"TiN(100)": {"cell": "1.16 nm², 104 atoms before the gas, 3×3 k-points and 510 eV", "doubts": ["Some of these results are doubtful; see the notes after them."], "whole_molecule": {"held_by": "1 bond between its Ru and the face's N, 1 bond between its H and the face's Ti and 2 bonds between its C and the face's Ti", "shortest_distances_Å": {"its Ru to the face's N": 2.07, "its H to the face's Ti": 1.95, "its C to the face's Ti": 2.53}, "its_most_stretched_bond": "Ru–C, by 78%", "bader_charge_of_the_bound_molecule_e": -0.66, "binding_energy_eV": {"rev-vdW-DF2": -0.9, "optB88-vdW": -1.15}, "vibrations": "calculated"}, "fastest_reaction_by_r²SCAN+rVV10_at_250_C": {"equation": "Ru(C₆H₆)(chd) → Ru(chd)* + C₆H₆*, and then C₆H₆ leaves to the gas", "doubts": ["Some of these results are doubtful; see the notes after them."], "sort": "scission of its Ru–C₆H₆ bond", "lengths_at_its_top_Å": {"Ru–C, parting": 2.79}, "reaction_energy_with_the_by_product_in_the_gas_eV": {"r²SCAN+rVV10": -0.97, "rev-vdW-DF2": -0.82, "optB88-vdW": -1.03, "spread": "0.21 eV (22%)"}, "desorption_barrier_of_the_by_product_eV": {"r²SCAN+rVV10": 0.9, "rev-vdW-DF2": 0.73}, "vibrations": "calculated", "log10_prefactor_per_second_at_250_C": 13.7, "notes_on_the_results": {"doubts": ["Its path starts from a form in which a ring has slipped on its metal. The one way there that DFT traced has a saddle above the rest of its path, at about +0.16 eV in r²SCAN+rVV10. The bound molecule lies behind that too, so it counts in the rate from the gas, but not in the barrier from there. Another way might be lower.", "Its by-product was taken away and the rest relaxed. A short scan of any bond that held it met nothing harder than the reaction itself, but no saddle was searched for, so the rate is an upper limit."]}}, "notes_on_the_results": {"doubts": ["The bound molecule has a bond far longer than in the gas (Ru–C, by 78%), so it's only loosely called whole. Its binding, and the barriers that count from it, are those of a molecule that has already opened or partly come apart."]}}, "Si₃N₄": {"cell": "1.16 nm², 105 atoms before the gas, 1×1 k-points and 510 eV", "whole_molecule": {"held_by": "no bond or hydrogen bond, going by distances", "shortest_distances_Å": {"its Ru to the face's H": 2.95}, "bader_charge_of_the_bound_molecule_e": -0.02, "binding_energy_eV": {"r²SCAN+rVV10": -0.91, "rev-vdW-DF2": -0.79, "optB88-vdW": -1.04, "HSE06-D3(BJ)": -1.03, "ωB97M-V": -1.05, "spread": "0.26 eV (29%)"}, "vibrations": "calculated", "desorption": {"log10_prefactor_per_second_at_250_C": 18.0, "log10_rate_constant_per_second": {"r²SCAN+rVV10": [8.4, 10.3, 11.5], "rev-vdW-DF2": [9.8, 11.4, 12.5], "optB88-vdW": [6.9, 9.0, 10.5], "HSE06-D3(BJ)": [7.0, 9.2, 10.6], "ωB97M-V": [6.7, 8.9, 10.3], "spread": [3.1, 2.5, 2.2]}}}, "fastest_reaction_by_r²SCAN+rVV10_at_250_C": {"equation": "N–H* + Ru(C₆H₆)(chd) → N–Ru(C₆H₆)(chd·H)*", "doubts": ["Some of these results are doubtful; see the notes after them."], "sort": "addition of the face's N–H to its chd ligand and its Ru", "lengths_at_its_top_Å": {"N–H, parting": 1.51, "H–C, forming": 2.35, "Ru–N, forming": 2.09}, "bader_charge_of_the_gas's_atoms_at_its_end_e": 0.52, "reaction_energy_eV": {"r²SCAN+rVV10": 0.01, "rev-vdW-DF2": 0.13, "optB88-vdW": -0.26, "HSE06-D3(BJ)": -0.07, "ωB97M-V": 0.07, "spread": "0.39 eV"}, "vibrations": "calculated", "log10_prefactor_per_second_at_250_C": 13.3, "notes_on_the_results": {"doubts": ["By r²SCAN+rVV10 at 250 °C its product mostly falls back, so its rate rests on the assumed further step, and would be higher if that is quicker.", "Another proposed path, which might be lower, came to nothing in DFT.", "A path with a saddle 0.10 eV lower was passed over, for its poorer product or its other stages."]}}, "other_reactions": [{"equation": "N–H* + Ru(C₆H₆)(chd) → N–Ru(chd)(C₆H₆·H)*", "doubts": ["Some of these results are doubtful; see the notes after them."], "r²SCAN+rVV10": {"reaction_energy_eV": 0.6}, "notes_on_the_results": {"doubts": ["At 250 °C its product mostly falls back.", "Its reaction energy is that of a lower form of the product, to which no way was calculated."]}}, {"equation": "Ru(C₆H₆)(chd) → Ru(C₆H₆)* + chd", "doubts": ["Some of these results are doubtful; see the notes after them."], "r²SCAN+rVV10": {"reaction_energy_with_the_by_product_in_the_gas_eV": 1.78}, "notes_on_the_results": {"doubts": ["Its top is a constrained structure, and no saddle."]}}]}}, "inhibitor_on_the_clean_surfaces": {"TiN(100)": {"cell": "1.16 nm², 104 atoms before the gas, 3×3 k-points and 540 eV", "doubts": ["Some of these results are doubtful; see the notes after them."], "whole_molecule": {"held_by": "1 bond between its O and the face's Ti and 1 hydrogen bond between its H and the face's N", "shortest_distances_Å": {"its O to the face's Ti": 2.17, "its H to the face's N": 1.56}, "its_most_stretched_bond": "O–H, by 9%", "bader_charge_of_the_bound_molecule_e": -0.11, "binding_energy_eV": {"r²SCAN+rVV10": -1.21, "rev-vdW-DF2": -1.04, "optB88-vdW": -1.12, "spread": "0.17 eV (14%)"}, "vibrations": "calculated", "desorption": {"log10_prefactor_per_second_at_250_C": 17.2, "log10_rate_constant_per_second": {"r²SCAN+rVV10": [3.3, 5.9, 7.7], "rev-vdW-DF2": [5.2, 7.5, 9.1], "optB88-vdW": [4.4, 6.8, 8.5], "spread": [1.9, 1.6, 1.4]}}}, "fastest_reaction_by_r²SCAN+rVV10_at_250_C": {"equation": "AcOH → OAc* + H*, by O–H scission, with the H going to the face's N", "sort": "scission of its O–H bond at the face's N", "lengths_at_its_top_Å": {"O–H, parting": 1.17, "H–N, forming": 1.35}, "bader_charge_of_the_gas's_atoms_at_its_end_e": -0.4, "vibrations": "calculated"}, "notes_on_the_results": {"doubts": ["The program warned of the electronic state or energy of the bound molecule (density in vacuum)."]}}, "Si₃N₄": {"cell": "1.16 nm², 105 atoms before the gas, 1×1 k-points and 540 eV", "whole_molecule": {"held_by": "1 hydrogen bond between its H and the face's N and 2 hydrogen bonds between its O and the face's H", "shortest_distances_Å": {"its H to the face's N": 1.56, "its O to the face's H": 1.89}, "its_most_stretched_bond": "O–H, by 8%", "bader_charge_of_the_bound_molecule_e": -0.1, "binding_energy_eV": {"r²SCAN+rVV10": -1.02, "rev-vdW-DF2": -0.93, "optB88-vdW": -1.04, "HSE06-D3(BJ)": -1.05, "ωB97M-V": -0.95, "spread": "0.12 eV (12%)"}, "vibrations": "calculated", "desorption": {"log10_prefactor_per_second_at_250_C": 18.2, "log10_rate_constant_per_second": {"r²SCAN+rVV10": [6.9, 9.0, 10.5], "rev-vdW-DF2": [9.9, 11.2], "optB88-vdW": [6.6, 8.9, 10.3], "HSE06-D3(BJ)": [6.5, 8.8, 10.3], "ωB97M-V": [7.8, 9.8, 11.1]}}}, "fastest_reaction_by_r²SCAN+rVV10_at_250_C": {"equation": "NH₂* + AcOH → OAc* + NH₃", "doubts": ["Some of these results are doubtful; see the notes after them."], "sort": "condensation of its O–H with the face's N–H group", "lengths_at_its_top_Å": {"O–H, parting": 1.55, "H–N, forming": 1.07, "Si–O, forming": 2.17}, "reaction_energy_with_the_by_product_in_the_gas_eV": {"r²SCAN+rVV10": -0.68, "rev-vdW-DF2": -0.58, "optB88-vdW": -0.68, "HSE06-D3(BJ)": -0.63, "ωB97M-V": -0.69, "spread": "0.11 eV (16%)"}, "desorption_barrier_of_the_by_product_eV": {"r²SCAN+rVV10": 0.33, "rev-vdW-DF2": 0.28, "optB88-vdW": 0.34, "HSE06-D3(BJ)": 0.29, "ωB97M-V": 0.34, "spread": "0.06 eV (18%)"}, "vibrations": "calculated and estimated", "log10_prefactor_per_second_at_250_C": 13.3, "notes_on_the_results": {"doubts": ["Its top has no imaginary vibration among the atoms that were moved, so it's very flat, or needs more of the face to move."]}}, "other_reactions": [{"equation": "AcOH → OAc* + H*, by O–H scission, opening one of the face's Si–N bonds", "notes_on_the_results": {"doubts": ["At 250 °C its product mostly falls back."]}}]}}, "inhibitor_layers": {"TiN(100)": {"form": "a layer of C₂H₃O₂ from AcOH, held by O–Ti bonds (AcOH → C₂H₃O₂* + ½ H₂)", "molecules_in_the_cell": 10, "height_Å": 4.5, "bonds_to_the_face": {"O–Ti": {"for_each_molecule": 2.0, "mean_Å": 2.05}}, "share_of_the_face_hidden_from_above": 0.87, "widest_opening_from_above_Å": 1.7, "widest_opening_with_one_missing_Å": 4.1, "energy_of_adding_the_first_eV": {"r²SCAN+rVV10": -2.52, "rev-vdW-DF2": -2.22, "optB88-vdW": -2.38, "spread": "0.30 eV (12%)"}, "loss_by_heat": {"equation": "C₂H₃O₂* → C₂H₃O* + O*", "doubts": ["An acid's layer on a metal may also decompose by C–H scission, which wasn't searched, and so may go far sooner than this.", "Some of these results are doubtful; see the notes after them."], "reaction_energy_eV": {"r²SCAN+rVV10": 1.97, "rev-vdW-DF2": 2.08, "optB88-vdW": 1.93, "spread": "0.15 eV (8%)"}, "vibrations": "calculated and estimated", "log10_rate_of_crossing_its_top_per_molecule_per_second": {"r²SCAN+rVV10": [-13.0, -4.5], "rev-vdW-DF2": [-13.8, -8.6, -5.1], "optB88-vdW": [-12.5, -7.6, -4.2]}, "notes_on_the_results": {"doubts": ["By r²SCAN+rVV10 at 250 °C its product mostly falls back, so its rate of crossing is an upper limit on its decomposing by this path.", "In C₂H₃O₂* → C₂H₃O* + O* nothing was followed to the gas. Its products lie where the path ended, which may be far above their lowest places. So the molecule may decompose nearly as fast as it crosses that top."]}}, "loss_by_H₂": {"equation": "C₂H₃O₂* + H₂ → AcOH + H*", "doubts": ["Some of these results are doubtful; see the notes after them."], "note": "In r²SCAN+rVV10 its top is crossed far faster than this, and the rate is set by the escape of what leaves.", "reaction_energy_with_the_by_product_adsorbed_eV": {"r²SCAN+rVV10": 1.04, "rev-vdW-DF2": 1.06, "optB88-vdW": 1.09, "spread": "0.05 eV (5%)"}, "reaction_energy_with_the_by_product_in_the_gas_eV": {"r²SCAN+rVV10": 2.88, "rev-vdW-DF2": 2.73, "optB88-vdW": 2.93, "spread": "0.20 eV (7%)"}, "vibrations": "calculated", "log10_rate_per_molecule_per_second": {"r²SCAN+rVV10": [-26.1, -19.5, -15.0], "rev-vdW-DF2": [-24.4, -18.1, -13.8], "optB88-vdW": [-26.7, -20.0, -15.4], "spread": [2.3, 1.9, 1.6]}, "notes_on_the_results": {"doubts": ["Another proposed path, which might be lower, came to nothing in DFT.", "Its saddle is very loose, or another motion's."]}}}, "Si₃N₄": {"form": "a layer of C₂H₃O₂ from AcOH, held by O–Si bonds, in place of some of the face's NH₂ (AcOH + NH₂* → C₂H₃O₂* + NH₃)", "molecules_in_the_cell": 5, "height_Å": 2.9, "bonds_to_the_face": {"O–Si": {"for_each_molecule": 1.0, "mean_Å": 1.67}}, "hydrogen_bonds": {"the face's N–H to its O": {"for_each_molecule": 0.6, "mean_Å": 2.16}}, "share_of_the_face_hidden_from_above": 0.73, "widest_opening_from_above_Å": 3.4, "widest_opening_with_one_missing_Å": 3.4, "face's_protons_left_in_the_cell": {"N–H": 5}, "energy_of_adding_the_first_eV": {"r²SCAN+rVV10": -0.74, "rev-vdW-DF2": -0.68, "optB88-vdW": -0.79, "HSE06-D3(BJ)": -0.7, "ωB97M-V": -0.77, "spread": "0.11 eV (15%)"}, "loss_by_heat": {"equation": "C₂H₃O₂* + H* → AcOH", "doubts": ["Some of these results are doubtful; see the notes after them."], "note": "In r²SCAN+rVV10 its top is crossed far faster than this, and the rate is set by the escape of what leaves.", "reaction_energy_with_the_by_product_adsorbed_eV": {"r²SCAN+rVV10": 1.95, "rev-vdW-DF2": 1.85, "optB88-vdW": 1.94, "HSE06-D3(BJ)": 1.97, "ωB97M-V": 2.05, "spread": "0.20 eV (10%)"}, "reaction_energy_with_the_by_product_in_the_gas_eV": {"r²SCAN+rVV10": 4.13, "rev-vdW-DF2": 3.84, "optB88-vdW": 4.05, "HSE06-D3(BJ)": 4.16, "ωB97M-V": 4.24, "spread": "0.40 eV (10%)"}, "vibrations": "calculated", "log10_rate_per_molecule_per_second": {"r²SCAN+rVV10": [-30.1, -20.9, -14.6], "rev-vdW-DF2": [-26.7, -18.1, -12.3], "optB88-vdW": [-29.2, -20.1, -14.0], "HSE06-D3(BJ)": [-30.4, -21.1, -14.9], "ωB97M-V": [-31.4, -21.9, -15.5], "spread": [4.7, 3.8, 3.2]}, "notes_on_the_results": {"doubts": ["One of its bonds parts where no saddle was located, so its saddle is that of another stage.", "Its saddle is very loose, or another motion's.", "The layer is crowded, in that its weakest molecule gains 0.3 eV less than a lone one in r²SCAN+rVV10. Any one molecule's loss can relieve that, so a fast loss may only thin the layer."]}}, "loss_by_H₂": {"equation": "C₂H₃O₂* + H₂ → AcOH + H*", "doubts": ["Some of these results are doubtful; see the notes after them."], "reaction_energy_with_the_by_product_in_the_gas_eV": {"r²SCAN+rVV10": 1.1, "rev-vdW-DF2": 0.97, "optB88-vdW": 1.14, "HSE06-D3(BJ)": 0.94, "ωB97M-V": 1.13, "spread": "0.20 eV (18%)"}, "vibrations": "calculated", "log10_rate_per_molecule_per_second": {"r²SCAN+rVV10": [-20.7, -16.2, -13.2], "rev-vdW-DF2": [-20.1, -15.8, -12.8], "optB88-vdW": [-21.0, -16.5, -13.4], "HSE06-D3(BJ)": [-20.8, -16.4, -13.3], "ωB97M-V": [-23.3, -15.0]}, "notes_on_the_results": {"doubts": ["The layer is crowded, in that its weakest molecule gains 0.3 eV less than a lone one in r²SCAN+rVV10. Any one molecule's loss can relieve that, so a fast loss may only thin the layer."]}}}}, "precursor_on_a_full_layer": {"TiN(100)": {"cell": "1.78 nm², with 230 atoms in the slab and its layer, 2×2 k-points and a cutoff of 540 eV", "whole_molecule": {"held_by": "no bond or hydrogen bond, going by distances", "shortest_distances_Å": {"its H to an inhibitor's O": 2.36}, "height_of_its_Ru_above_the_undisturbed_layer's_highest_heavy_atom_Å": 2.7, "bader_charge_of_the_bound_molecule_e": 0.02, "binding_energy_eV": {"r²SCAN+rVV10": -0.6, "rev-vdW-DF2": -0.44, "optB88-vdW": -0.69, "spread": "0.25 eV (42%)"}, "vibrations": "estimated", "desorption": {"log10_rate_constant_per_second": {"r²SCAN+rVV10": [12.0, "at once", "at once"], "rev-vdW-DF2": ["at once", "at once", "at once"], "optB88-vdW": [11.0, "at once"]}}}}, "Si₃N₄": {"cell": "1.16 nm², with 125 atoms in the slab and its layer, 1×1 k-points and a cutoff of 540 eV", "not_searched": ["The clean face's reaction N–H* + Ru(C₆H₆)(chd) → N–Ru(chd)(C₆H₆·H)* wasn't searched here."], "whole_molecule": {"held_by": "no bond or hydrogen bond, going by distances", "shortest_distances_Å": {"its H to an inhibitor's O": 2.44}, "height_of_its_Ru_above_the_undisturbed_layer's_highest_heavy_atom_Å": 1.6, "bader_charge_of_the_bound_molecule_e": 0.02, "binding_energy_eV": {"r²SCAN+rVV10": -0.81, "rev-vdW-DF2": -0.71, "optB88-vdW": -1.02, "HSE06-D3(BJ)": -0.85, "spread": "0.31 eV (38%)"}, "vibrations": "estimated", "desorption": {"log10_prefactor_per_second_at_250_C": 17.9, "log10_rate_constant_per_second": {"r²SCAN+rVV10": [9.6, 11.2, 12.3], "rev-vdW-DF2": [10.8, 12.2], "optB88-vdW": [7.1, 9.2, 10.6], "HSE06-D3(BJ)": [9.1, 10.8, 11.9]}}}, "fastest_reaction_by_r²SCAN+rVV10_at_250_C": {"equation": "N–H* + Ru(C₆H₆)(chd) → N–Ru(C₆H₆)(chd·H)*", "doubts": ["Some of these results are doubtful; see the notes after them."], "sort": "addition of the face's N–H to its chd ligand and its Ru", "lengths_at_its_top_Å": {"N–H, parting": 1.52, "H–C, forming": 2.78, "Ru–N, forming": 2.08}, "reaction_energy_eV": {"r²SCAN+rVV10": 0.87, "rev-vdW-DF2": 1.11, "optB88-vdW": 0.64, "HSE06-D3(BJ)": 0.94, "spread": "0.47 eV (54%)"}, "vibrations": "estimated", "log10_prefactor_per_second_at_250_C": 13.2, "notes_on_the_results": {"doubts": ["By r²SCAN+rVV10 at 250 °C its product mostly falls back, so its rate rests on the assumed further step, and would be higher if that is quicker."]}}}}, "precursor_on_a_layer_with_one_molecule_missing": {"TiN(100)": {"cell": "1.78 nm², with 223 atoms in the slab and its layer, 2×2 k-points and a cutoff of 540 eV", "whole_molecule": {"held_by": "no bond or hydrogen bond, going by distances", "shortest_distances_Å": {"its C to the face's Ti": 3.18}, "height_of_its_Ru_above_the_undisturbed_layer's_highest_heavy_atom_Å": 0.9, "bader_charge_of_the_bound_molecule_e": 0.01, "binding_energy_eV": {"r²SCAN+rVV10": -1.13, "optB88-vdW": -1.23}, "vibrations": "estimated", "desorption": {"log10_prefactor_per_second_at_250_C": 17.9, "log10_rate_constant_per_second": {"r²SCAN+rVV10": [5.8, 8.2, 9.7], "rev-vdW-DF2": [8.7, 10.5, 11.6], "optB88-vdW": [4.5, 7.1, 8.8], "spread": [4.2, 3.4, 2.8]}}}}, "Si₃N₄": {"cell": "1.16 nm², with 121 atoms in the slab and its layer, 1×1 k-points and a cutoff of 540 eV", "not_searched": ["The clean face's reaction N–H* + Ru(C₆H₆)(chd) → N–Ru(chd)(C₆H₆·H)* wasn't searched here."], "whole_molecule": {"held_by": "no bond or hydrogen bond, going by distances", "shortest_distances_Å": {"its Ru to an inhibitor's H": 2.99}, "height_of_its_Ru_above_the_undisturbed_layer's_highest_heavy_atom_Å": 1.1, "bader_charge_of_the_bound_molecule_e": 0.02, "binding_energy_eV": {"r²SCAN+rVV10": -0.87, "rev-vdW-DF2": -0.72, "optB88-vdW": -1.04, "HSE06-D3(BJ)": -0.85, "spread": "0.32 eV (37%)"}, "vibrations": "estimated", "desorption": {"log10_prefactor_per_second_at_250_C": 17.9, "log10_rate_constant_per_second": {"r²SCAN+rVV10": [8.9, 10.6, 11.8], "rev-vdW-DF2": [10.6, 12.0, 13.0], "optB88-vdW": [6.9, 9.0, 10.4], "HSE06-D3(BJ)": [9.2, 10.9, 12.0], "spread": [3.7, 3.0, 2.6]}}}, "fastest_reaction_by_r²SCAN+rVV10_at_250_C": {"equation": "N–H* + Ru(C₆H₆)(chd) → N–Ru(C₆H₆)(chd·H)*", "doubts": ["Some of these results are doubtful; see the notes after them."], "sort": "addition of the face's N–H to its chd ligand and its Ru", "lengths_at_its_top_Å": {"N–H, parting": 1.49, "H–C, forming": 2.49, "Ru–N, forming": 2.12}, "reaction_energy_eV": {"r²SCAN+rVV10": 0.31, "rev-vdW-DF2": 0.54, "optB88-vdW": 0.06, "HSE06-D3(BJ)": 0.45, "spread": "0.48 eV (155%)"}, "vibrations": "estimated", "log10_prefactor_per_second_at_250_C": 13.0, "notes_on_the_results": {"doubts": ["By r²SCAN+rVV10 at 250 °C its product mostly falls back, so its rate rests on the assumed further step, and would be higher if that is quicker."]}}}}, "comparison": {"about": "These are calculated steps on ideal slabs, and no forecast of whether or where a film grows, even where the methods agree. A rule that we built on such steps called 22 of 50 published cases of selective deposition rightly (44%), where always saying “no selectivity” gets 25. What follows comes from the same states as the rates above. The precursor's uptake is how often an empty site gains it for at least a second. Where the bound molecule stays that long, every collision is assumed to count, less any that a calculated saddle before that state turns back. Otherwise it's the collisions times the chance of its likeliest reaction that leaves its central atom there. It has a range where a product can fall back or carry that atom off, or where the whole molecule, if it ignored its neighbours, would fill most sites but leaves within a second, as the further step that uses that state up takes a second or no time. Where r²SCAN+rVV10 has a by-product leave within that second, its calculated exit is the further step, and gives no range. By our own criterion the inhibitor stays where a lone molecule takes the layer's form within 100 s at 100 Pa, and then can't return to the gas within a second. A form that loses an H to a metal, or an acidic one to a bare metallic nitride's N or a metal's adsorbed O (whose hop to the metal is assumed), stays instead unless it's over 0.2 eV uphill in free energy, with that H adsorbed or gone as H₂ at 0.1 Pa, and always where we lack the H's energy. The layer is then taken to be complete, unless heat removes one of its molecules, or takes one over the top of a scission on a metal (other than a β hydrogen's), within a second, which may only thin it, and the precursor then has no rate. Nor has it where a form that wouldn't last crosses such a top, or loses one of two fragments other than H, sooner than it returns to the gas. Otherwise, where no form stays the surface is taken to be clean, though a few molecules may still break there, and where only another form does, whose layer wasn't calculated, the precursor has no rate. A layer is full by our own cut-off on what a further molecule gains, and a missing molecule's site is as it was before the inhibitor came. Further bonds, cross-links and reactions of a molecule's leftover ligands are left out, and only a few sorts of loss were searched. A form that has given off a by-product is assumed not to return, though on a hydroxylated oxide it might, by taking a neighbouring OH's proton.", "the_inhibitor's_fate": {"TiN(100)": {"note": "These leave out a possible way of decomposing, which wasn't searched.", "r²SCAN+rVV10": ["stays", "stays", "stays"], "rev-vdW-DF2": ["stays", "stays", "stays"], "optB88-vdW": ["stays", "stays", "stays"]}, "Si₃N₄": {"r²SCAN+rVV10": ["stays", "stays", "stays"], "rev-vdW-DF2": ["stays", "stays", "stays"], "optB88-vdW": ["stays", "stays", "stays"], "HSE06-D3(BJ)": ["stays", "stays", "stays"], "ωB97M-V": ["stays", "stays", "stays"]}}, "log10_of_the_precursor's_uptake_on_TiN(100)_over_that_on_Si₃N₄": {"without the inhibitor": {"r²SCAN+rVV10": ["7.8 to 12.5", "6.2 to 12.8", "5.2 to 12.8"], "rev-vdW-DF2": ["5.6 to 11.4", "4.5 to 11.9", "3.7 to 11.1"], "optB88-vdW": ["4.9 to 10.3", "3.8 to 11.0", "3.2 to 10.6"], "spread": [2.9, 2.2]}}, "at_250_C": {"the inhibitor": "By r²SCAN+rVV10, on TiN(100) the inhibitor stays, and on Si₃N₄ it stays. On TiN(100) the layer's form lasts only if the H that it loses is carried off. On TiN(100) the layer may decompose far sooner than calculated, by a scission that wasn't searched.", "without the inhibitor": "By r²SCAN+rVV10, on TiN(100) the precursor is taken up by reacting (Ru(C₆H₆)(chd) → Ru(chd)* + C₆H₆*, and then C₆H₆ leaves to the gas), at about 10^-3 s⁻¹. On TiN(100) part of that reaction's way has no calculated top, so the rate may be too high. On TiN(100) that reaction may have an easier way than the one that is given, so the rate may be too low. On Si₃N₄ the precursor is taken up by reacting (N–H* + Ru(C₆H₆)(chd) → N–Ru(C₆H₆)(chd·H)*), at under 10^-10 s⁻¹, or at about 10^-9 s⁻¹ if that product, which can fall back, is used up at once. On Si₃N₄ that reaction may have an easier way than the one that is given, so the rate may be too low. Its calculated uptake is at least tenfold faster on TiN(100) by all 3 methods. It's under 10^-4 s⁻¹ on both by rev-vdW-DF2."}}}